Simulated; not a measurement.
{"formula": "Zn2TiON2", "space_group": "Cmc2_1", "property": "elastic stiffness", "method": {"name": "r²SCAN, from the stresses under strains of about 1% with the atoms relaxed, at 0 K", "program": "dft", "known_error": "In our tests of r²SCAN on semiconductors and insulators without moments, the bulk modulus was typically 6% from the measured one (167 crystals), and the shear modulus 4%, mostly too high (57)."}, "notes": ["The constants are the independent ones, in Voigt's notation, with x along a and y in the plane of a and b.", "The first three moduli are a polycrystal's, as Hill's means of Reuss's and Voigt's bounds, and they give the sound speeds and the Debye temperature. The hydrostatic bulk modulus is a single crystal's, in the limit of zero pressure. The minimum conductivity is Cahill's estimate of what vibrations alone would carry in the same solid fully disordered, at high temperature, and isn't the crystal's.", "An elastically stable crystal can still have unstable vibrations.", "The remaining notes are on the crystal's structure and ground state.", "The gap in r²SCAN is typically 20 to 30% too narrow, by our tests."], "values": {"bulk_modulus_GPa": 131, "shear_modulus_GPa": 50.9, "young_modulus_GPa": 135, "poisson_ratio": 0.33, "elastically_stable": true, "elastic_constants_GPa": {"C11": 184, "C12": 82.1, "C13": 90.7, "C22": 196, "C23": 111, "C33": 257, "C44": 45.4, "C55": 46.1, "C66": 48.0}, "density_g_per_cm3": 5.09, "hydrostatic_bulk_modulus_GPa": 129, "bulk_modulus_bounds_GPa": [129, 134], "shear_modulus_bounds_GPa": [50.3, 51.5], "universal_anisotropy_index": 0.15, "bulk_over_shear_modulus": 2.58, "young_moduli_along_x_y_z_GPa": [139, 136, 182], "linear_compressibilities_along_x_y_z_per_TPa": [3.45, 2.84, 1.45], "longitudinal_sound_speed_km_per_s": 6.26, "transverse_sound_speed_km_per_s": 3.16, "mean_sound_speed_km_per_s": 3.55, "debye_temperature_K": 460, "minimum_lattice_thermal_conductivity_W_per_m_K": 1.3}, "structure": {"cell": {"a": 9.656, "b": 5.635, "c": 5.343}, "sites": [["Zn", "8b", 0.1786, 0.1464, 0], ["Ti", "4a", 0, 0.3331, 0.4812], ["O", "4a", 0, 0.3497, 0.8424], ["N", "8b", 0.1566, 0.1797, 0.3675]], "relaxed_in": "r²SCAN", "starting_structure": "a calculated one, made by putting other elements into a structure from the Materials Project or the Crystallography Open Database and relaxing it with the learned potential PET-OMat"}, "ground_state": {"method": "r²SCAN", "program": "dft", "energy_above_hull_meV_per_atom": 18, "magnetic_order": "none"}, "run_times": {"this_property": ["r²SCAN relaxation in a fixed cell for the elastic constants, 6 runs (12 atoms, 120 k-points): from 18 s (1 step) to 61 s (4 steps) on 4 vCPUs, summing to 3.5 min.", "r²SCAN relaxation in a fixed cell for the elastic constants (12 atoms, 120 k-points, 5 steps): 12 s on 16 vCPUs (AMD EPYC).", "Together these used 17 vCPU-minutes."]}}